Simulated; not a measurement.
{"formula": "K2FeS2F", "space_group": "P-3m1", "property": "band gap", "method": {"name": "HSE06, without phonons or spin–orbit coupling", "program": "dft", "known_error": "In our tests on 44 magnetic insulators of 3d metals, HSE06 missed the measured gap, mostly an edge of absorption, by 0.7 eV on average, and was usually too wide."}, "notes": ["Whether the gap is direct is judged in the zone of the magnetic cell, which is 4 times as large as the crystal's primitive cell and folds its bands.", "The remaining notes are on the crystal's structure and ground state.", "r²SCAN can choose the wrong magnetic order, or give one to a crystal that really has none."], "caution": "The crystal's structure or ground state is in some doubt; see the notes after the results.", "structure": {"cell": {"a": 3.699, "c": 20.514}, "sites": [["K", "1a", 0, 0, 0], ["K", "1b", 0, 0, 0.5], ["K", "2d", "1/3", "2/3", 0.1525], ["Fe", "2d", "1/3", "2/3", 0.6737], ["S", "2c", 0, 0, 0.2633], ["S", "2d", "1/3", "2/3", 0.3893], ["F", "2d", "1/3", "2/3", 0.9238]], "relaxed_in": "r²SCAN", "starting_structure": "a calculated one, made by putting other elements into a structure from the Materials Project or the Crystallography Open Database and relaxing it with the learned potential PET-OMat"}, "values": {"band_gap_eV": 1.97, "gap_type": "indirect", "least_direct_gap_eV": 2.02}, "ground_state": {"method": "r²SCAN", "program": "dft", "energy_above_hull_meV_per_atom": 147, "band_gap_eV": 0.76, "magnetic_order": "antiferromagnetic"}, "notes_on_the_results": {"notes": ["The remaining notes are on the crystal's structure and ground state.", "In its magnetic order, a distortion strains the crystal by up to 0.6% and shifts atoms by up to 0.03 Å, which is averaged out in the structure that is given."]}, "run_times": {"this_property": ["HSE06 single point with band energies (48 atoms, 9 k-points, bands at 11 k-points, spin-polarised): 3.3 min on 32 vCPUs (Intel Xeon)."]}}